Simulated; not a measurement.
{"formula": "NiCo2O6", "space_group": "Cmce", "property": "phonon spectrum", "method": {"name": "harmonic phonons by finite displacements in r²SCAN+U+rVV10", "program": "Our DFT code for the forces and phonopy 4.13 for the interpolation, with our own scripts for the force constants and sums", "known_error": "In our tests of r²SCAN, 11 of 136 crystals with a measured structure had an imaginary mode, and in 7 crystals whose lowest mode was at 20i to 73i cm⁻¹, VASP's lay within 9 cm⁻¹ of it."}, "notes": ["The force constants are from frozen waves at 6 distinct wavevectors, on a superlattice that is at least 9 Å across.", "The LO–TO splitting is from Born charges and ε∞ found by perturbation theory in our DFT code with PBEsol+U, on the crystal as relaxed in PBEsol+U, with a U of 3.32 eV on Co and 6.2 eV on Ni, so the longitudinal modes and the highest frequency are less sure than the rest.", "The optical frequencies at Γ are without the shift of the longitudinal modes.", "The zone's boundary is listed only where a wave doubles the cell.", "The dispersion's lines are in the reciprocal axes of the conventional cell, and run from Γ up to the wave that doubles the primitive cell. A point with * is interpolated, which is least sure for the lowest branches, and can make a real mode imaginary. At ζ = 0 the longitudinal modes have their shift for that direction. On a superlattice under 10 Å across, a low mode with * can be off by half or more, as one was in our test of HfVGe.", "A negative frequency is an imaginary one.", "Wavevectors q are in the reciprocal axes of the conventional cell.", "The remaining notes are on the crystal's structure and ground state.", "In our tests on oxides, the gap in r²SCAN with a U missed measured ones by 0.5 eV on average, and was about as often too wide as too narrow.", "r²SCAN+U+rVV10 can choose the wrong magnetic order, or give one to a crystal that really has none."], "caution": "Some of these results are doubtful; see the notes after them.", "values": {"has_imaginary_modes": true, "most_imaginary_frequency_cm-1": -28, "most_imaginary_at": "Γ", "highest_frequency_cm-1": 708, "optical_frequencies_at_gamma_cm-1": [-28, 49, 76, 218, 221, 248, 250, 403, 404, 404, 405, 405, 405, 407, 408, 466, 469, 476, 476, 490, 495, 499, 499, 502, 502, 515, 521, 540, 540, 541, 544, 574, 580, 583, 583, 587, 588, 591, 594, 598, 600, 602, 603, 605, 610, 623, 623, 628, 629, 631, 650], "highest_longitudinal_frequency_at_gamma_cm-1": 708, "frequencies_at_zone_boundary_cm-1": {"q = (0, 0, 1/2)": [-20, -20, 35, 35, 53, 53, 220, 220, 250, 250, 404, 404, 404, 404, 405, 405, 407, 407, 470, 470, 472, 472, 495, 495, 497, 497, 501, 501, 520, 520, 541, 541, 542, 542, 580, 580, 581, 581, 588, 588, 594, 594, 594, 594, 604, 604, 607, 607, 623, 623, 629, 629, 646, 646], "q = (1, 0, 0)": [123, 130, 132, 140, 215, 218, 223, 224, 226, 238, 302, 306, 308, 312, 318, 320, 440, 440, 444, 457, 461, 469, 512, 516, 518, 521, 539, 540, 555, 556, 558, 562, 566, 570, 573, 573, 574, 575, 578, 584, 584, 590, 591, 595, 610, 612, 616, 620, 630, 640, 664, 665, 676, 676], "q = (1/2, 1/2, 0)": [124, 124, 137, 137, 219, 219, 225, 225, 233, 233, 303, 303, 309, 309, 318, 318, 442, 442, 448, 448, 464, 464, 513, 513, 522, 522, 541, 541, 554, 554, 559, 559, 565, 565, 573, 573, 576, 576, 581, 581, 584, 584, 596, 596, 610, 610, 617, 617, 635, 635, 666, 666, 678, 678], "q = (1/2, 1/2, 1/2)": [127, 127, 134, 134, 219, 219, 225, 225, 233, 233, 304, 304, 308, 308, 318, 318, 442, 442, 447, 447, 465, 465, 513, 513, 522, 522, 541, 541, 554, 554, 558, 558, 564, 564, 572, 572, 577, 577, 578, 578, 591, 591, 592, 592, 611, 611, 617, 617, 635, 635, 672, 672, 672, 672], "q = (1, 0, 1/2)": [128, 128, 135, 135, 217, 217, 224, 224, 231, 231, 304, 304, 310, 310, 319, 319, 441, 441, 450, 450, 465, 465, 515, 515, 520, 520, 539, 539, 554, 554, 563, 563, 564, 564, 573, 573, 576, 576, 577, 577, 589, 589, 594, 594, 611, 611, 618, 618, 635, 635, 670, 670, 671, 671]}, "dispersion_cm-1": {"(ζ, 0, 0)": {"ζ = 0": [-28, 0, 0, 0, 49, 76, 218, 221, 248, 250, 403, 404, 405, 405, 405, 405, 407, 408, 466, 469, 476, 476, 490, 495, 499, 499, 502, 502, 515, 521, 539, 540, 541, 544, 575, 580, 583, 583, 587, 588, 591, 594, 598, 600, 602, 605, 610, 623, 623, 628, 629, 631, 650, 706], "ζ = 1/2*": [53, 80, 102, 104, 172, 172, 197, 208, 225, 234, 340, 341, 354, 356, 392, 395, 427, 432, 449, 449, 451, 452, 488, 489, 529, 529, 531, 533, 547, 551, 552, 552, 563, 571, 576, 576, 579, 582, 583, 584, 585, 589, 594, 595, 606, 611, 622, 622, 623, 633, 634, 641, 671, 701], "ζ = 1": [123, 130, 132, 140, 215, 218, 223, 224, 226, 238, 302, 306, 308, 312, 318, 320, 440, 440, 444, 457, 461, 469, 512, 516, 518, 521, 539, 540, 555, 556, 558, 562, 566, 570, 573, 573, 574, 575, 578, 584, 584, 590, 591, 595, 610, 612, 616, 620, 630, 640, 664, 665, 676, 676]}, "(0, ζ, 0)": {"ζ = 0": [-28, 0, 0, 0, 49, 76, 218, 221, 248, 250, 404, 404, 404, 405, 405, 405, 407, 408, 466, 469, 476, 476, 490, 495, 499, 499, 502, 502, 515, 521, 539, 540, 541, 544, 574, 580, 583, 585, 587, 588, 591, 594, 598, 600, 602, 603, 610, 623, 623, 628, 629, 631, 650, 708], "ζ = 1/2*": [101, 126, 175, 183, 187, 187, 196, 201, 272, 276, 279, 279, 285, 286, 379, 382, 387, 388, 467, 468, 491, 498, 499, 501, 519, 522, 543, 546, 547, 554, 555, 560, 561, 564, 568, 571, 574, 574, 579, 579, 582, 587, 592, 599, 600, 603, 608, 608, 648, 656, 659, 666, 675, 690], "ζ = 1": [123, 130, 132, 140, 215, 218, 223, 224, 226, 238, 302, 306, 308, 312, 318, 320, 440, 440, 444, 457, 461, 469, 512, 516, 518, 521, 539, 540, 555, 556, 558, 562, 566, 570, 573, 573, 574, 575, 578, 584, 584, 590, 591, 595, 610, 612, 616, 620, 630, 640, 664, 665, 676, 676]}, "(0, 0, ζ)": {"ζ = 0": [-28, 0, 0, 0, 49, 76, 218, 221, 248, 250, 403, 404, 404, 405, 405, 405, 407, 408, 466, 469, 476, 476, 490, 495, 499, 499, 502, 502, 518, 521, 539, 540, 541, 544, 574, 580, 583, 583, 587, 588, 591, 594, 598, 600, 602, 603, 605, 610, 623, 623, 628, 629, 641, 650], "ζ = 1/4*": [-26, -11, 19, 29, 45, 70, 219, 221, 249, 250, 403, 404, 404, 404, 405, 405, 407, 408, 467, 470, 474, 474, 492, 496, 499, 499, 501, 502, 519, 521, 540, 540, 541, 544, 576, 579, 582, 584, 586, 590, 592, 592, 596, 599, 603, 604, 605, 609, 623, 623, 629, 629, 643, 649], "ζ = 1/2": [-20, -20, 35, 35, 53, 53, 220, 220, 250, 250, 404, 404, 404, 404, 405, 405, 407, 407, 470, 470, 472, 472, 495, 495, 497, 497, 501, 501, 520, 520, 541, 541, 542, 542, 580, 580, 581, 581, 588, 588, 594, 594, 594, 594, 604, 604, 607, 607, 623, 623, 629, 629, 646, 646]}}, "density_of_states": {"bin_width_cm-1": 40, "percent_of_modes": [0, 2, 2, 3, 4, 6, 3, 3, 3, 3, 4, 6, 6, 13, 23, 10, 6, 2], "percent_imaginary": "<0.1"}, "mean_frequency_cm-1": null, "zero_point_energy_meV_per_atom": null, "vibrational_entropy_J_per_K_mol_atoms": null, "isochoric_heat_capacity_J_per_K_mol_atoms": null}, "structure": {"cell": {"a": 8.4, "b": 4.828, "c": 8.818}, "sites": [["Ni", "4a", 0, 0, 0], ["Co", "8d", 0.3334, 0, 0], ["O", "8f", 0, 0.1674, 0.3944], ["O", "16g", 0.166, 0.1657, 0.1057]], "relaxed_in": "r²SCAN+U+rVV10 (U = 2.4 eV on Ni and 2.3 eV on Co)", "starting_structure": "a calculated one from the Materials Project"}, "ground_state": {"method": "r²SCAN+U+rVV10", "program": "our DFT code", "energy_above_hull_meV_per_atom": 188, "magnetic_order": "antiferromagnetic"}, "notes_on_the_results": {"notes": ["There are imaginary modes at 2 of the 6 wavevectors that were calculated. The lowest calculated mode is 28i cm⁻¹ at Γ. It has 43% of its kinetic energy on Co, 36% on O and 21% on Ni, and moves the atoms mostly along b. So the crystal would distort at 0 K, unless zero-point motion prevents it. Heat can make such a structure stable, which harmonic phonons can't show.", "The sums over the modes don't count as values, since they need every mode to be real. With every imaginary mode taken as a real one of the same size, the sums over the zone give a mean frequency of 465 cm⁻¹, a zero-point energy of 86.4 meV per atom, and at 298 K an entropy of 12.5 and a heat capacity of 16.4 J/(K·mol of atoms).", "The forces are those of its calculated antiferromagnetic order at 0 K."]}, "run_times": {"this_property": ["Our DFT code, r²SCAN+U+rVV10 single point, 73 runs (spin-polarised): from 23 s (18 atoms, 128 k-points) to 97 s (36 atoms, 64 k-points) on 16 vCPUs (AMD EPYC), summing to 78 min.", "Our DFT code, PBEsol+U single point, 4 runs (18 atoms, spin-polarised): from 11 s to 15 s (both of those: 48 k-points) on 4 vCPUs (AMD EPYC), summing to 49 s.", "Our DFT code, PBEsol+U search for the lowest filling of the orbitals, 2 runs (18 atoms, 18 k-points, spin-polarised, light settings): 20 to 60 s each on 4 vCPUs (AMD EPYC).", "Our DFT code, PBEsol+U relaxation, 3 runs (18 atoms, spin-polarised): from 17 s (108 k-points, 2 steps) to 31 s (108 k-points, 9 steps) on 16 vCPUs (AMD EPYC), summing to 73 s.", "Our DFT code, PBEsol+U single point with band energies, 2 runs (18 atoms, 240 k-points, spin-polarised): 18 s (bands at 21 k-points) and 26 s (bands at 77 k-points) on 16 vCPUs (AMD EPYC).", "Our DFT code, PBEsol+U DFPT permittivity and Born charges with their ground state (18 atoms, 120 k-points, further k-points of its own for the field's response, spin-polarised): 1.8 min on 16 vCPUs (AMD EPYC).", "phonopy, phonon spectrum and thermal properties from given force constants (18 atoms): 7 s on 4 vCPUs (AMD EPYC).", "phonopy, phonon density of states from given force constants (18 atoms): 4 s on 4 vCPUs (AMD EPYC).", "phonopy, phonon dispersion from given force constants (18 atoms): 2 s on 4 vCPUs (AMD EPYC).", "Together these used 22 vCPU-hours."]}}